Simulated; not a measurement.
{"formula": "TeSe5", "space_group": "C2", "property": "surface energy and band edges", "of": {"face": "(1 1 1)", "terminations": ["half a plane of Se, with Se at 0.43 Å and Te at 1.56 Å beneath it as cut", "half a plane of Se, with Se at 0.36 Å, Se at 1.39 Å, Se at 1.71 Å and Te at 1.94 Å beneath it as cut"]}, "method": {"name": "r²SCAN+rVV10 on a slab, with HSE06 for the band edges that are marked so", "program": "dft", "known_error": "We haven't tested such a face's values against measurement."}, "notes": ["Layers, chains or molecules can stay where the learned potential left them, with forces under the limit, so the outer atoms' moves are unsure.", "The cut leaves half of one plane on each side, and a face that ends in a whole plane can have very different values.", "The cut breaks 1.0 Se–Se (2.41 Å) and 1.0 Te–Se (2.61 Å) bonds per nm², for the two new faces together.", "The slab's two sides differ, so its energy and stress are their means, and any pair of numbers is in the order of the terminations.", "The slab is bare and stoichiometric. A learned potential (PET-OMat) chose its cut and starting positions, from which r²SCAN+rVV10 relaxed it, with its middle held. A reconstruction may have been missed.", "The values leave out spin–orbit coupling.", "The remaining notes are on the crystal's structure and ground state.", "Without spin–orbit coupling, a narrow gap in r²SCAN+rVV10 of a compound of Sb, Te, Hg or Tl can be too wide as well as too narrow."], "caution": "Some of these results are doubtful; see the notes after them.", "structure": {"cell": {"a": 7.542, "b": 4.278, "c": 10.382, "beta": 90.66}, "sites": [["Te", "2a", 0, 0, 0], ["Se", "2b", 0, 0.9516, 0.5], ["Se", "4c", 0.1146, 0.6126, 0.3391], ["Se", "4c", 0.1149, 0.6164, 0.824]], "relaxed_in": "r²SCAN+rVV10", "starting_structure": "a calculated one, made by putting other elements into a structure from the Materials Project or the Crystallography Open Database and relaxing it with the learned potential PET-OMat", "slab": {"atoms": 84, "thickness_A": 24.5, "surface_cell": {"a": 8.67, "b": 11.23, "gamma": 100.3}}}, "values": {"mean_surface_energy_J_per_m2": 0.26, "ionisation_energy_eV": null, "electron_affinity_eV": null, "mean_tensile_surface_stress_averaged_over_directions_N_per_m": 0.3, "outer_atoms_move_out_from_slab_middle_A": [{"Se": -0.13}, {"Se": -0.02}]}, "ground_state": {"method": "r²SCAN+rVV10", "program": "dft", "energy_above_hull_meV_per_atom": 1, "magnetic_order": "none"}, "notes_on_the_results": {"notes": ["Once relaxed, the slab seems to have an electric field inside, which tilts its levels from one face to the other. So its levels are unreliable, and aren't given as values.", "Relaxing forms new Se–Se bonds of 2.32 Å in place of severed ones.", "It moves Se atoms by up to 1.3 Å, so the values are of a face that has rearranged, and may no longer end as it was cut.", "Another cut of this face gives 0.27 J/m², as the mean of its two sides.", "The remaining notes are on the crystal's structure and ground state.", "The crystal's relaxation began in space group P1 with 6 atoms in the primitive cell, and ended within 0.03 Å of the higher symmetry of space group C2."]}, "run_times": {"this_property": ["The learned potential PET-OMat, first guess at the structure, which DFT may not use (6 atoms): 11 s on 4 vCPUs (AMD EPYC).", "The learned potential PET-OMat, screening and relaxations of candidate slabs, 4 runs (at most 128 atoms): from 57 s (1 face) to 2.9 min (13 faces) on 16 vCPUs, summing to 6.5 min.", "r²SCAN+rVV10 single point, 27 runs: from 14 s (24 atoms, 10 k-points, cell with vacuum) to 6.8 min (84 atoms, 35 k-points, cell with vacuum) on 16 vCPUs (AMD EPYC), summing to 43 min.", "r²SCAN+rVV10 single point, 5 runs: from 11 s (6 atoms, 70 k-points) to 36 s (24 atoms, 6 k-points, cell with vacuum) on 4 vCPUs (AMD EPYC), summing to 97 s.", "r²SCAN+rVV10 relaxation in a fixed cell, 10 runs (cell with vacuum): from 23 s (24 atoms, 8 k-points, 4 steps) to 5.0 min (84 atoms, 6 k-points, 7 steps) on 16 vCPUs (AMD EPYC), summing to 19 min.", "r²SCAN+rVV10 single point with band energies, 5 runs (cell with vacuum): from 65 s (36 atoms, 10 k-points, bands at 26 k-points) to 5.9 min (84 atoms, 12 k-points, bands at 17 k-points) on 16 vCPUs (AMD EPYC), summing to 19 min.", "r²SCAN+rVV10 single point with band energies, 2 runs (6 atoms, bands at 1 k-point): 11 s (96 k-points) and 13 s (50 k-points) on 4 vCPUs (AMD EPYC).", "HSE06 single point with band energies (6 atoms, 96 k-points, bands at 6 k-points): 34 s on 16 vCPUs (AMD EPYC).", "HSE06 single point (24 atoms, 6 k-points, cell with vacuum): 11 min on 16 vCPUs (AMD EPYC).", "HSE06 single point, 4 runs (4 k-points, cell with vacuum): from 46 min (48 atoms) to 2.0 h (60 atoms) on 32 vCPUs (AMD EPYC), summing to 5.4 h.", "Together these used 201 vCPU-hours.", "These runs were for 6 cuts of its faces together."]}}